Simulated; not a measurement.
{"formula": "Ti3AlC2", "space_group": "P6_3/mmc", "property": "dilute substitutional solute", "of": {"solute": "Pt"}, "method": {"name": "r²SCAN supercell, relaxed in a fixed cell and corrected for its strain", "program": "dft", "known_error": "In pure non-magnetic metals, plain r²SCAN missed 22 measured heats of solution by 0.13 eV on average and up to 0.5, 32 changes of volume by 0.6 Å³ and up to 3.8, with transition metals' the worst, and 18 bindings with a vacancy by 0.07 eV and up to 0.2, and all three heats at saturation were 0.3 to 0.7 eV too high; no compound was checked."}, "notes": ["One atom of Pt took the place of one of Al or C or Ti in a supercell of 108 atoms that repeats every 9.2 Å, and the atoms were relaxed in the fixed cell. Each of four unlike sites was calculated.", "An element's sites are numbered in the order in which the structure lists them."], "structure": {"cell": {"a": 3.069, "c": 18.631}, "sites": [["Ti", "2a", 0, 0, 0], ["Ti", "4f", "1/3", "2/3", 0.1271], ["Al", "2b", 0, 0, 0.25], ["C", "4f", "1/3", "2/3", 0.5694]], "relaxed_in": "r²SCAN", "starting_structure": "a calculated one from the Materials Project"}, "values": {"replaces": "Al", "heat_of_solution_from_its_element_eV": -1.09, "chemical_potential_of_the_replaced_atom_for_that_heat_from_its_element_eV": -0.78, "heat_of_solution_at_saturation_eV": 1.32, "change_of_volume_Å3_per_solute_atom": -1.1}, "ground_state": {"method": "r²SCAN", "program": "dft", "energy_above_hull_meV_per_atom": 0, "magnetic_order": "none"}, "notes_on_the_results": {"notes": ["Its heat of solution on Al is −1.09 eV, counted from fcc Pt (space group Fm-3m), so dissolving it gives off heat. That is for the growth of the host that favours the solute most, with a chemical potential, counted from the element at 0 K, of −0.78 eV for Al, in equilibrium with solid Ti₃C₂ from Alexandria. The heat would be −0.03 eV on C, 0.64 eV on Ti2 and 3.96 eV on Ti1, in the growth that favours each. So those differences needn't be site preferences. The Pt prefers the site of Al to that of C by 1.05 eV where the host is grown poorest in Al, the site of Al to that of C by 1.06 eV where it is poorest in C, and the site of Al to that of Ti2 by 1.15 eV where it is poorest in Ti. At saturation the heat on Al is 1.32 eV, with chemical potentials, counted from the elements at 0 K, of −2.06 eV for Pt and −0.43 eV for Al, in equilibrium with solid Ti₆C₅ from Alexandria and solid Ti₃PtAl₂C (structure by analogy). That heat depends on how stable solid Ti₆C₅ and solid Ti₃PtAl₂C really are, for which only a predicted structure was used. The higher the heat at saturation, the less dissolves.", "With the Pt on Al, relaxing moves the nearest atoms: 6 Ti by 0.01 Å inwards; 6 Al by 0.10 Å inwards. The Pt stays on the site, and as nearest neighbours has 6 Ti at 2.88 Å and 6 Al at 2.97 Å. By the cell's stress and the host's bulk modulus, each atom of Pt would shrink the crystal by 1.1 Å³, or 9% of a mean atom's volume. The Pt has next to no moment.", "On C the Pt would change the volume by +9.9 Å³, ends 3.15 Å off the site, and has 3 Al at 2.31 Å and 3 Ti at 2.73 Å. On Ti2 it would change the volume by −3.7 Å³, and has 3 C at 2.23 Å. On Ti1 it would change the volume by +1.0 Å³, and has 6 C at 2.22 Å.", "No site between the atoms was calculated. Each cell was relaxed again after the Pt had been pushed 0.3 Å off its place, so that no symmetry could hold it. That gained no more than 0.02 eV. A lower form may still have been missed. Zero-point motion and the entropy of vibrations are left out."]}, "run_times": {"this_property": ["Choice of a supercell: 2 s on 16 vCPUs (AMD EPYC).", "r²SCAN single point (12 atoms, 1,764 k-points): 16 s on 4 vCPUs (AMD EPYC 9R45).", "r²SCAN single point, 10 runs: from 9 s (12 atoms, 1,764 k-points) to 3.3 min (108 atoms, 196 k-points) on 16 vCPUs (AMD EPYC), summing to 15 min.", "r²SCAN relaxation in a fixed cell, 12 runs (108 atoms, 18 k-points): from 30 s (4 steps) to 3.2 min (18 steps) on 16 vCPUs (AMD EPYC), summing to 19 min.", "Together these used 9.0 vCPU-hours.", "Its runs, timed or not, include those on the perfect crystal, but not any shared ones behind its elements' energies and its competing phases."]}}